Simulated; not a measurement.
{"step": "Ir(acac)3* → Ir(acac)2* + acac*", "covered_by": "O*, 8 in the cell, or 5.0 a nm²", "abbreviations": {"acac": "acetylacetonate, C5H7O2"}, "face": "Ir(111)", "about": "Part of a network of reactions for the thermal atomic layer deposition of Ir on itself. The slab was cut from the crystal at rev-vdW-DF2's lattice (a = 3.859 Å), and is 11.1 Å thick, with its lowest 67% of atoms held. In rev-vdW-DF2's tests of this slab with Cl, CO and an adatom, a finer k-mesh than the energies' moved an energy of adsorption by up to 0.02 eV (1.0%), a wider cell (where the site was the same) by 0.05 eV (2.3%), and more held layers by 0.06 eV (2.9%), where the percentages are of those energies' mean size.", "method": "Plane-wave PAW DFT in our DFT code. rev-vdW-DF2 made the structures and vibrations, from starts that learned potentials proposed, and r²SCAN+rVV10, optB88-vdW and RPBE are single points on those structures. optB88-vdW is close kin to rev-vdW-DF2, so their agreement shows little. RPBE has no dispersion, so it binds large fragments too weakly, to the slab and to each other. A star marks what is adsorbed. Energies are electronic, with no zero-point energy unless they say so. PET-MAD ran with D3 dispersion. The slab is Ir150, with its lowest 100 atoms held, in a cell of 1.61 nm² by 32.5 Å, with a dipole correction. Its k-mesh is 2×2 shifted for structures and 3×3 shifted for energies, which are extrapolated from a Gaussian smearing of 0.2 eV. Each energy had a search for lower electronic states. rev-vdW-DF2's also tested for a magnet, and the other methods have spin only where it found one. In a bond or a structure the slab's atoms are marked (s) and the layer's (l), and z is from the slab's highest atom under the layer alone. Atoms count as bonded within 1.22 times the sum of their covalent radii plus 0.1 Å, and hollows of different stacking aren't told apart. Wavenumbers are with the slab held still, so by the reduced mass the stretch of a bond to one of its atoms is too low, by up to about half where that atom is much the lighter. The layer is held still too, so the stretch of a heavy atom's bond to one of its light atoms can be several times too low. The layer's copies are spectators, and whatever the equation names is added to them. Every structure has that same count, which stay whole on the slab but are arranged anew, and its energy is taken against the layer alone, as its own search arranged it, which needn't be the lowest way. What is added can squeeze the spectators into the rest of a small cell, which can cost more than on a wide face at this coverage. Only a metal atom that is added, bare or in a complex, may bond to spectators, and not if one of its ligands is their like. Any other bond to one counts as another species, and so as another step. Whether such a layer would form, or last at a process's temperature, isn't tested here. Each reactant and product is at its lowest found, in a cell of its own with the whole layer. But Ir(acac)3* was sought by landing the free molecule, so a lower form may lie behind a barrier. A path may pass through such a form, and the values still count from the given one.", "the_layer_alone_in_rev-vdW-DF2": {"copies_by_their_bonds": {"O to 3 Ir": 8}}, "search": "The learned potential PET-MAD began 32 scans, tried tops in 48 further arrangements of the spectators, and refined the lowest. A further search put DFT's top on the clean face among the spectators. DFT tried only the lowest few paths, and a lower one may exist. Moves between sites, of the spectators too, are taken to be faster than the step.", "known_errors": ["Against 15 barriers of small molecules on Ru, Rh, Ir and NiAl, derived from measurements (three are those of functionals that match molecular beams, one of them RPBE), the mean absolute error was 0.41 eV (46% of the mean size) in rev-vdW-DF2, 0.50 (55%) in r²SCAN+rVV10, 0.35 (39%) in optB88-vdW and 0.16 (18%) in RPBE. On average rev-vdW-DF2 put the 7 from the gas 0.56 eV (77%) too low, the 5 splittings on the surface 0.29 eV (31%) too low and the 3 recombinations 0.28 eV (22%) too high. In rev-vdW-DF2, 29 differences between them of over 0.2 eV (0.87 on average) were 58% off, and 86% had the right sign. So rev-vdW-DF2 missed our pass mark (0.2 eV and 25%, with differences under 50% off and 85% right in sign). RPBE met it. Trends between faces are barely tested. No measured case had a halogen, a precursor or a large ligand, or was on Mo or a silicide.", "In all 26 whole reactions that were checked against tabulated enthalpies (of metal halides, carbonyls and RuO₄), all four methods put the way from the gaseous precursor to the film too far uphill, by a mean 1.6 to 1.9 eV a molecule (47% to 57% of the mean size). Their spread doesn't show this error, and how it's shared among the steps is unknown.", "That check is of clean faces. Among spectators only two values were checked, water's binding among O on Ru and CO's barrier to burning among O on Rh (with 0.44 of a layer, against the measured 0.5), and the mean absolute error was 0.18 eV (20% of the mean size) in rev-vdW-DF2, 0.33 (37%) in r²SCAN+rVV10, 0.18 (21%) in optB88-vdW and 0.27 (30%) in RPBE. These are too few for a pass.", "A lower arrangement may exist. A fragment that is no step's reactant has seldom had such a start.", "Of 161 random states and tops on covered faces, a search twice as long from another seed found one lower by over 0.1 eV for 29 (18%), by 1.12 eV at most, and only a higher one for 25. It found one for 1 of the 2 that had none.", "In 14 random cases with no spin in the narrower cells, VASP's r²SCAN+rVV10 gave the saddles' heights over their two ends within 0.008 eV of this program's on average (1.0% of their mean size), and 0.04 eV at worst."], "outcome": "The top is a saddle that was converged on DFT's forces, with a negative curvature along its mode. DFT relaxations from its two sides gave the structures before and after it. Those could stop at 0.05 eV/Å, so either may be a shelf and no true minimum. It's the highest point of a path of several stages, not all of which DFT followed. The reactants are still whole on both sides of this saddle, so it only changes how they're bound. A further search went on from there towards the products, and its top lies 0.85 eV lower in rev-vdW-DF2.", "top_above_the_reactants_eV": {"covered": {"rev-vdW-DF2": 1.23, "r²SCAN+rVV10": 1.37, "optB88-vdW": 1.11, "RPBE": 0.91, "range": "0.46 eV, 40% of their mean size (0.26 eV without RPBE)"}, "clean": {"rev-vdW-DF2": 1.4, "r²SCAN+rVV10": 1.53, "optB88-vdW": 1.24, "RPBE": 1.28}}, "top_above_the_free_molecule_eV": {"covered": {"rev-vdW-DF2": -0.42, "r²SCAN+rVV10": -1.12, "optB88-vdW": -0.7, "RPBE": 3.06, "range": "4.18 eV, 315% of their mean size (0.70 eV without RPBE)", "signs": "differ, but only by RPBE's"}, "clean": {"rev-vdW-DF2": -0.82, "r²SCAN+rVV10": -1.52, "optB88-vdW": -0.98, "RPBE": 2.8}}, "rise_of_the_top_from_the_clean_face_eV": {"rev-vdW-DF2": 0.4, "r²SCAN+rVV10": 0.4, "optB88-vdW": 0.28, "RPBE": 0.26, "range": "0.14 eV, 42% of their mean size (0.12 eV without RPBE)", "signs": "agree"}, "rates": {"about": "By transition-state theory, at kT/h over the highest in free energy of the top and the two sides, with no tunnelling, diffusion or count of equivalent paths. Where two fragments meet, a constant is per site, and is to be multiplied by both coverages. The adsorbate's atoms vibrate harmonically on a rigid slab, with imaginary modes and those under 50 cm⁻¹ raised to that, which understates the entropy of what is loosely bound. They leave out the layer's own vibrations and the entropy of its arrangements. The products apart have no energy here, so no rise to them is counted.", "°C": [200, 300, 400], "forward": {"rev-vdW-DF2_zero_point_change_to_the_top_eV": -0.02, "rev-vdW-DF2_prefactor_over_the_top_at_300_°C_per_s": "5.8e+13", "log10_rate_constant_per_s": {"rev-vdW-DF2": [0.8, 3.2, 4.8], "r²SCAN+rVV10": [-0.7, 1.9, 3.7], "optB88-vdW": [2.1, 4.2, 5.7], "RPBE": [4.2, 6.0, 7.2], "range": [4.9, 4.1, 3.5], "range_without_RPBE": [2.8, 2.3, 2.0]}}, "from_the_gas": {"about": "Of an ideal gas that is trapped at every collision, and then either leaves or takes this step, on 15 sites a nm². It assumes a free way to where the path begins, which may be a ready hole in the layer, so the real chance may be orders of magnitude lower.", "collisions_per_site_and_s_at_10_Pa": [3600.0, 3300.0, 3100.0], "log10_chance_per_collision_if_the_way_in_is_free": {"rev-vdW-DF2": [-4.2, -5.0, -5.4], "r²SCAN+rVV10": [0.0, 0.0, -0.4], "optB88-vdW": [-1.3, -2.5, -3.4], "RPBE": [-41.3, -35.6, -31.5], "range": [41.3, 35.6, 31.1], "range_without_RPBE": [4.2, 5.0, 5.0]}}}, "in_rev-vdW-DF2": {"apart": {"Ir(acac)3*": "C to 1 Ir (×3); O to 1 Ir"}, "along_the_path": {"before": {"eV_against_the_top_on_the_structures_mesh": -1.09, "parting_Ir1–O7_Å": 2.03, "bonded": "C to 1 Ir (×3); O to 1 Ir"}, "top": {"eV_against_the_top_on_the_structures_mesh": 0.0, "parting_Ir1–O7_Å": 2.07, "bonded": "C to 1 Ir (×2); O to 1 Ir"}, "after": {"eV_against_the_top_on_the_structures_mesh": -0.76, "parting_Ir1–O7_Å": 2.04, "bonded": "Ir to 1 Ir; C to 1 Ir (×2); O to 2 Ir"}}, "at_the_top": {"bonds_to_the_slab_Å": {"C8–Ir(s)": [2.18], "C10–Ir(s)": [2.19], "O15–Ir(s)": [2.01]}, "own_bonds_Å": {"C2–C6": 1.51, "Ir1–O7": 2.07, "C6–O7": 1.26, "C6–C8": 1.47, "C8–C10": 1.51, "C10–C11": 1.52, "C10–O15": 1.38, "C16–C20": 1.5, "Ir1–O21": 2.02, "C20–O21": 1.27, "C20–C22": 1.41, "C22–C24": 1.39, "C24–C25": 1.5, "Ir1–O29": 1.98, "C24–O29": 1.3, "C30–C34": 1.5, "Ir1–O35": 1.99, "C34–O35": 1.3, "C34–C36": 1.4, "C36–C38": 1.41, "C38–C39": 1.5, "Ir1–O43": 2.02, "C38–O43": 1.29}, "bader_charge_e": 0.08, "bader_charges_e": {"Ir1": 1.45, "C2": 0.01, "C6": 0.83, "O7": -1.09, "C8": -0.11, "C10": 0.46, "C11": 0.03, "O15": -0.93, "C16": 0.02, "C20": 0.77, "O21": -1.03, "C22": -0.04, "C24": 0.67, "C25": 0.03, "O29": -0.98, "C30": 0.02, "C34": 0.69, "O35": -1.04, "C36": -0.04, "C38": 0.73, "C39": 0.01, "O43": -1.04}, "work_function_eV": {"the_layer_alone": 6.11, "with_it": 4.2}, "wavenumbers_cm-1": "58i 19 26 37 44 50 63 66 88 94 101 103 112 123 129 143 148 171 175 191 201 204 212 218 229 242 248 258 263 273 283 286 289 309 319 369 393 431 440 457 461 474 525 527 536 592 628 633 637 642 648 655 690 701 769 783 816 847 918 926 927 943 946 958 980 995 1002 1003 1007 1009 1010 1012 1014 1017 1020 1087 1144 1162 1180 1186 1256 1259 1315 1333 1336 1344 1346 1347 1351 1378 1391 1401 1401 1411 1412 1413 1417 1417 1419 1422 1426 1435 1447 1488 1503 1506 1521 1539 2902 2934 2935 2935 2954 2958 2960 2986 2989 3004 3006 3011 3013 3027 3052 3053 3055 3057 3057 3104 3115", "to_the_nearest_spectators_Å": ["H42–O(l) 2.46", "H33–O(l) 2.56", "H3–O(l) 2.73"], "structure_Å": "Ir1 0.00 0.00 3.20; C2 1.77 -4.01 3.46; H3 1.91 -4.89 2.82; H4 1.47 -4.35 4.46; H5 2.71 -3.45 3.54; C6 0.68 -3.10 2.93; O7 0.70 -1.94 3.41; C8 -0.31 -3.70 2.03; H9 -0.39 -4.77 2.27; C10 -1.66 -3.05 1.92; C11 -2.66 -3.40 3.01; H12 -2.25 -3.08 3.99; H13 -3.61 -2.89 2.84; H14 -2.83 -4.49 3.04; O15 -1.52 -1.68 1.77; C16 -3.97 0.23 4.75; H17 -4.37 0.61 5.70; H18 -4.32 0.86 3.91; H19 -4.36 -0.78 4.57; C20 -2.47 0.20 4.74; O21 -1.97 -0.17 3.63; C22 -1.73 0.55 5.89; H23 -2.30 0.81 6.78; C24 -0.34 0.55 6.02; C25 0.31 0.88 7.33; H26 0.95 0.04 7.64; H27 0.96 1.76 7.21; H28 -0.43 1.07 8.11; O29 0.53 0.31 5.09; C30 -0.22 4.21 3.55; H31 -1.01 4.38 2.81; H32 -0.69 4.26 4.54; H33 0.53 5.01 3.45; C34 0.38 2.85 3.35; O35 -0.51 1.92 3.21; C36 1.77 2.66 3.37; H37 2.37 3.56 3.51; C38 2.48 1.46 3.22; C39 3.97 1.45 3.44; H40 4.16 1.22 4.50; H41 4.44 0.66 2.84; H42 4.43 2.42 3.20; O43 1.98 0.30 2.96; Ir(s) 0.35 -3.70 -0.04; Ir(s) -2.37 -3.62 -0.08; Ir(s) -0.98 -1.29 -0.12; O(l) 5.91 2.60 1.25; O(l) 1.71 4.94 1.19; O(l) 3.08 -6.80 1.25"}}, "notes": ["On the clean face, the reactants are still whole on both sides of the saddle, so it only changes how they're bound.", "In RPBE the reactant lies above the free molecule at this structure, so barriers and rates from that state mean little there."], "doubts": ["The barrier to getting through the layer from the gas has no estimate here, and may be what limits this step."], "run_times": ["a search for a fragment's layers with the learned potential PET-MAD (179 atoms): 2,130 s on 16 vCPUs (AMD EPYC).", "anneals by molecular dynamics, and relaxations with a learned potential, and not DFT (158 atoms): 141 s on one shared H100.", "relaxations with a learned potential, and not DFT (158 atoms): 1 s on one shared H100.", "rev-vdW-DF2 relaxation of a slab in our DFT code, 4 runs (158 atoms): 162 to 243 s each on 16 vCPUs (AMD EPYC).", "a run of our DFT code that needed more memory, 2 runs (158 atoms): 204 to 214 s each on 16 vCPUs (AMD EPYC).", "rev-vdW-DF2 single point on a slab in our DFT code, with a search for lower electronic states, 3 runs (158 to 201 atoms): 683 to 950 s each on 32 vCPUs (AMD EPYC).", "a search for a fragment's poses with the learned potential PET-MAD (193 atoms): 1,381 s on 16 vCPUs (AMD EPYC).", "a search for a step's saddles with the learned potential PET-MAD, 4 runs (193 to 201 atoms): 4,447 to 7,979 s each on 16 vCPUs (AMD EPYC, Intel Xeon).", "a search for a fragment's poses among spectators with the learned potential PET-MAD (201 atoms): 956 s on 16 vCPUs (AMD EPYC).", "rev-vdW-DF2 search for a saddle and its ends in our DFT code, with the learned potential PET-MAD choosing the steps, 2 runs (201 atoms): 3,383 to 31,614 s each on 16 vCPUs (AMD EPYC).", "r²SCAN+rVV10 single point on a slab in our DFT code, with a search for lower electronic states (158 atoms): 733 s on 16 vCPUs (AMD EPYC).", "optB88-vdW single point on a slab in our DFT code, with a search for lower electronic states (158 atoms): 217 s on 16 vCPUs (AMD EPYC).", "RPBE single point on a slab in our DFT code, with a search for lower electronic states (158 atoms): 166 s on 16 vCPUs (AMD EPYC).", "rev-vdW-DF2 single point on a slab in our DFT code, with a search for lower electronic states (158 atoms): 92 s on 16 vCPUs (AMD EPYC).", "r²SCAN+rVV10 single point on a slab in our DFT code, with a search for lower electronic states (201 atoms): 662 s on 32 vCPUs (Intel Xeon).", "optB88-vdW single point on a slab in our DFT code, with a search for lower electronic states (201 atoms): 228 s on 32 vCPUs (Intel Xeon).", "RPBE single point on a slab in our DFT code, with a search for lower electronic states (201 atoms): 118 s on 32 vCPUs (AMD EPYC).", "rev-vdW-DF2 force constants of an adsorbate by finite differences in our DFT code, 8 runs (201 atoms): 1,838 to 6,477 s each on 16 vCPUs (AMD EPYC, Intel Xeon)."]}